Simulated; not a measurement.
{"formula": "CsU2O6", "space_group": "Imma", "property": "a calculation that gave no result", "of": {"calculation": "a slab", "settings": {"faces": 3, "most_electrons": 3000, "hybrid_electrons": 1650, "states": true, "thickness": 12, "hybrid": true}}, "method": {"name": "a slab, for the crystal as relaxed in r²SCAN+U (U = 1 eV on uranium)", "program": "dft"}, "notes": ["The remaining notes are on the crystal's structure and ground state.", "The ground state's moments on uranium are the spins alone, without the orbital moments that spin–orbit coupling brings. The real moments on uranium, and their order, may be quite different, or they may vanish.", "In our tests on UO₂, CeO₂ and CeF₃, the gap in r²SCAN+U was about 1 to 3 eV too narrow (against the measured gaps in Chen and Kaltsoyannis, J. Phys. Chem. C 126, 11426, 2022; Lukens et al., Chemical Science, 2023; and Itoh et al., Journal of Luminescence, 2009).", "With spin–orbit coupling a gap in r²SCAN+U is usually too narrow, so it needn't be nearer the real one than the gap without.", "r²SCAN+U can choose the wrong magnetic order, or give one to a crystal that really has none.", "With a U, an order of the f orbitals can distort a crystal far more than it really does."], "structure": {"cell": {"a": 7.88, "b": 7.985, "c": 11.211}, "sites": [["Cs", "4e", 0, 0.25, 0.6226], ["U", "4a", 0, 0, 0], ["U", "4c", 0.25, 0.25, 0.25], ["O", "4e", 0, 0.25, 0.318], ["O", "4e", 0, 0.25, 0.9383], ["O", "16j", 0.1863, 0.0556, 0.1228]], "relaxed_in": "r²SCAN+U (U = 1 eV on uranium)", "starting_structure": "a calculated one from the Materials Project"}, "ground_state": {"method": "r²SCAN+U", "program": "dft", "energy_above_hull_meV_per_atom": 0, "magnetic_order": "antiferromagnetic"}, "notes_on_the_results": {"notes": ["It was stopped before it finished.", "The remaining notes are on the crystal's structure and ground state.", "The crystal's relaxation began in space group Fd-3m with 18 atoms in the primitive cell, and didn't keep that symmetry."]}, "run_times": {"this_calculation": ["The learned potential PET-OMat, first guess at the structure, which DFT may not use (18 atoms): 7 s on 4 vCPUs (AMD EPYC).", "The learned potential PET-OMat, screening and relaxations of candidate slabs, 3 runs (at most 96 atoms): from 2.2 min (1 face) to 12 min (12 faces) on 16 vCPUs, summing to 17 min.", "r²SCAN+U single point, 6 runs (spin-polarised): from 56 s (18 atoms, 90 k-points) to 47 min (54 atoms, 9 k-points, cell with vacuum) on 16 vCPUs (AMD EPYC), summing to 55 min.", "r²SCAN+U single point (18 atoms, 36 k-points, spin-polarised): 66 s on 4 vCPUs (AMD EPYC).", "r²SCAN+U single point, 6 runs (spin-polarised): from 12 min (36 atoms, 280 k-points) to 2.5 h (108 atoms, 28 k-points, cell with vacuum) on 32 vCPUs, summing to 5.2 h.", "HSE06 single point with band energies, 2 runs (18 atoms, 3×3×3 k-mesh, spin-polarised): 5.3 min (bands at 4 k-points) and 5.8 min (bands at 3 k-points) on 16 vCPUs (AMD EPYC).", "r²SCAN+U single point, with its SCF unconverged, 8 runs (108 atoms, spin-polarised, cell with vacuum): from 31 min (6 k-points) to 3.7 h (28 k-points) on 32 vCPUs, summing to 13 h.", "r²SCAN+U single point with band energies (18 atoms, 3×3×3 k-mesh, bands at 1 k-point, spin-polarised): 50 s on 4 vCPUs (AMD EPYC).", "PBEsol+U single point, 2 runs (18 atoms, 2×2×2 k-mesh, spin-polarised): 18 to 24 s each on 4 vCPUs (AMD EPYC).", "PBEsol+U search for the lowest filling of the orbitals (18 atoms, 2×2×2 k-mesh, spin-polarised, light settings): 99 s on 4 vCPUs (AMD EPYC).", "r²SCAN+U single point, out of memory, 6 runs (108 atoms, spin-polarised, cell with vacuum): from 2 s to 3 s (both of those: 6 k-points) on 32 vCPUs, summing to 13 s.", "Together these used 619 vCPU-hours."]}}